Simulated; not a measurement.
{"step": "Ir(acac)* → Ir(CH3C(O)CC(CH3)O)* + H*", "abbreviations": {"acac": "acetylacetonate, C5H7O2"}, "face": "Ir(111)", "about": "Part of a network of reactions for the thermal atomic layer deposition of Ir on itself. The slab was cut from the crystal at rev-vdW-DF2's lattice (a = 3.859 Å), and is 11.1 Å thick, with its lowest 67% of atoms held. In rev-vdW-DF2's tests of this slab with Cl, CO and an adatom, a finer k-mesh than the energies' moved an energy of adsorption by up to 0.02 eV (1.0%), a wider cell (where the site was the same) by 0.05 eV (2.3%), and more held layers by 0.06 eV (2.9%), where the percentages are of those energies' mean size.", "method": "Plane-wave PAW DFT in our DFT code. rev-vdW-DF2 made the structures and vibrations, from starts that learned potentials proposed, and r²SCAN+rVV10, optB88-vdW and RPBE are single points on those structures. optB88-vdW is close kin to rev-vdW-DF2, so their agreement shows little, and RPBE has no dispersion, so it binds large fragments too weakly. A star marks what is adsorbed. Each fragment is alone in its cell on a clean face, where a film that grows is crowded and rough. Energies are electronic, with no zero-point energy unless they say so. The slab is Ir96, with its lowest 64 atoms held, in a cell of 1.03 nm² by 30 Å, with a dipole correction. Its k-mesh is 2×2 shifted for structures and 3×3 shifted for energies, which are extrapolated from a Gaussian smearing of 0.2 eV. Each energy had a search for lower electronic states. rev-vdW-DF2's also tested for a magnet, and the other methods have spin only where it found one. Wavenumbers are with the slab held still, so by the reduced mass the stretch of a bond to one of its atoms is too low, by up to about half where that atom is much the lighter. Reactants and products are each at their lowest found, and apart, from runs that aren't among those timed here. Atoms count as bonded within 1.22 times the sum of their covalent radii plus 0.1 Å, and hollows of different stacking aren't told apart.", "search": "The learned potential PET-MAD began 18 scans and 40 guesses with the bonds half made, and refined the lowest, which it also tried at 24 other places. Another learned potential climbed from 32 copies of the lowest tops. DFT tried 3 of the lowest paths, and a lower one may exist. Moves between sites and conformers are taken to be faster than the step. One calculator jumped between all these structures, which is the likely cause of any warning on its trajectory's energy.", "known_errors": ["Against 15 barriers of small molecules on Ru, Rh, Ir and NiAl, derived from measurements (three are those of functionals that match molecular beams, one of them RPBE), the mean absolute error was 0.41 eV (46% of the mean size) in rev-vdW-DF2, 0.50 (55%) in r²SCAN+rVV10, 0.35 (39%) in optB88-vdW and 0.16 (18%) in RPBE. On average rev-vdW-DF2 put the 7 from the gas 0.56 eV (77%) too low, the 5 splittings on the surface 0.29 eV (31%) too low and the 3 recombinations 0.28 eV (22%) too high. In rev-vdW-DF2, 29 differences between them of over 0.2 eV (0.87 on average) were 58% off, and 86% had the right sign. So rev-vdW-DF2 missed our pass mark (0.2 eV and 25%, with differences under 50% off and 85% right in sign). RPBE met it. Trends between faces are barely tested. No measured case had a halogen, a precursor or a large ligand, or was on Mo or a silicide.", "In all 26 whole reactions that were checked against tabulated enthalpies (of metal halides, carbonyls and RuO₄), all four methods put the way from the gaseous precursor to the film too far uphill, by a mean 1.6 to 1.9 eV a molecule (47% to 57% of the mean size). Their spread doesn't show this error, and how it's shared among the steps is unknown.", "A random 162 steps were searched again on PET-MAD alone, about three times as hard and from another seed. In rev-vdW-DF2 its top was over 0.1 eV lower (about 14% of a typical barrier) in 24, and that much higher in 11. Only 10 of the lower ones were converged saddles that lead to the products, and those were at most 0.5 eV lower.", "As a test of the program alone, VASP made r²SCAN+rVV10 single points on the same structures for 1099 steps of smaller fragments without spin. Its barriers differed from our DFT code's by a mean 0.004 eV (0.6% of their mean size), and by at most 0.03."], "outcome": "The top is a saddle that was converged on DFT's forces, with a negative curvature along its mode. DFT relaxations from its two sides gave the structures before and after it. Those could stop at 0.05 eV/Å, so either may be a shelf and no true minimum.", "top_above_the_reactants_eV": {"rev-vdW-DF2": 0.9, "r²SCAN+rVV10": 0.91, "optB88-vdW": 0.95, "RPBE": 1.09, "range": "0.19 eV, 20% of their mean size (0.05 eV without RPBE)"}, "reaction_energy_eV": {"rev-vdW-DF2": -0.18, "r²SCAN+rVV10": -0.25, "optB88-vdW": -0.1, "RPBE": 0.08, "range": "0.33 eV, 216% of their mean size (0.15 eV without RPBE)", "signs": "differ, but only by RPBE's"}, "rates": {"about": "By transition-state theory, at kT/h over the highest in free energy of the top and the two sides, with no tunnelling, diffusion or count of equivalent paths. Where two fragments meet, a constant is per site, and is to be multiplied by both coverages. The adsorbate's atoms vibrate harmonically on a rigid slab, with imaginary modes and those under 50 cm⁻¹ raised to that, which understates the entropy of what is loosely bound.", "°C": [200, 300, 400], "forward": {"rev-vdW-DF2_zero_point_change_to_the_top_eV": -0.15, "rev-vdW-DF2_prefactor_over_the_top_at_300_°C_per_s": "1.3e+13", "log10_rate_constant_per_s": {"rev-vdW-DF2": [5.1, 6.5, 7.6], "r²SCAN+rVV10": [4.9, 6.4, 7.5], "optB88-vdW": [4.5, 6.0, 7.2], "RPBE": [3.0, 4.8, 6.1], "range": [2.1, 1.7, 1.5], "range_without_RPBE": [0.6, 0.5, 0.4]}}, "backward": {"rev-vdW-DF2_zero_point_change_to_the_top_eV": -0.03, "rev-vdW-DF2_prefactor_over_the_top_at_300_°C_per_s": "1.9e+13", "log10_rate_constant_per_s": {"rev-vdW-DF2": [2.0, 4.0, 5.4], "r²SCAN+rVV10": [1.2, 3.3, 4.8], "optB88-vdW": [2.3, 4.3, 5.7], "RPBE": [2.8, 4.7, 6.0], "range": [1.6, 1.4, 1.2], "range_without_RPBE": [1.1, 1.0, 0.9]}}}, "in_rev-vdW-DF2": {"apart": {"Ir(acac)*": "Ir to 3 Ir; C to 1 Ir; O to 1 Ir", "Ir(CH3C(O)CC(CH3)O)*": "Ir to 3 Ir; C to 1 Ir; C to 2 Ir; O to 1 Ir", "H*": "H to 1 Ir"}, "along_the_path": {"before": {"eV_against_the_top_on_the_structures_mesh": -0.41, "parting_C8–H9_Å": 1.12, "bonded": "Ir to 3 Ir; C to 1 Ir; O to 1 Ir"}, "top": {"eV_against_the_top_on_the_structures_mesh": 0.0, "parting_C8–H9_Å": 1.5, "bonded": "Ir to 3 Ir; C to 2 Ir; H to 1 Ir; O to 1 Ir"}, "after": {"eV_against_the_top_on_the_structures_mesh": -0.65, "parting_C8–H9_Å": 3.03, "bonded": "Ir to 3 Ir; C to 2 Ir; H to 3 Ir; O to 1 Ir"}}, "at_the_top": {"bonds_to_the_slab_Å": {"Ir1–Ir(s)": [2.44, 2.48, 2.51], "C8–Ir(s)": [2.2, 2.33], "H9–Ir(s)": [1.68], "O15–Ir(s)": [2.05]}, "own_bonds_Å": {"C2–C6": 1.5, "Ir1–O7": 1.99, "C6–O7": 1.28, "C6–C8": 1.48, "C8–C10": 1.46, "C10–C11": 1.5, "C10–O15": 1.27}, "bader_charge_e": -0.28, "bader_charges_e": {"Ir1": 0.21, "C2": 0.01, "C6": 0.74, "O7": -1.08, "C8": -0.2, "C10": 0.79, "C11": 0.02, "O15": -1.04}, "work_function_eV": {"clean": 5.75, "with_it": 4.29}, "d_band_centre_of_the_bonded_atoms_when_clean_eV": -2.13, "largest_move_of_a_slab_atom_Å": 0.17, "wavenumbers_cm-1": "804i 60 77 93 104 126 153 154 165 184 198 216 265 299 305 388 471 500 557 586 608 622 783 947 960 985 993 1000 1198 1228 1334 1341 1348 1397 1405 1416 1429 1460 1831 2920 2950 2979 3011 3050 3051", "structure_Å": "Ir1 0.00 0.00 1.87; C2 0.00 3.80 3.41; H3 -1.03 3.75 3.01; H4 0.41 4.79 3.15; H5 -0.06 3.67 4.50; C6 0.78 2.67 2.80; O7 0.39 1.49 3.13; C8 1.97 2.95 1.96; H9 2.59 1.60 1.84; C10 3.04 3.65 2.67; C11 3.02 3.89 4.15; H12 2.46 4.81 4.38; H13 4.05 4.03 4.50; H14 2.56 3.06 4.70; O15 4.09 4.02 2.07; Ir(s) -1.50 -0.81 0.08; Ir(s) 1.42 -0.82 0.07; Ir(s) -0.11 1.66 -0.02; Ir(s) 1.32 3.99 0.12; Ir(s) 2.68 1.63 0.17; Ir(s) 4.10 4.00 0.02"}}, "run_times": ["a search for a fragment's poses with the learned potential PET-MAD (111 atoms): 475 s on 16 vCPUs (AMD EPYC).", "a search for a step's saddles with the learned potential PET-MAD (111 atoms): 2,038 s on 16 vCPUs (AMD EPYC).", "rev-vdW-DF2 search for a saddle and its ends in our DFT code, with the learned potential PET-MAD choosing the steps, 2 runs (111 atoms): 999 to 1,301 s each on 16 vCPUs (AMD EPYC).", "rev-vdW-DF2 relaxation of a slab in our DFT code (96 atoms): 58 s on 16 vCPUs (AMD EPYC).", "rev-vdW-DF2 single point on a slab in our DFT code, with a search for lower electronic states, 3 runs (96 to 111 atoms): 37 to 473 s each on 16 vCPUs (AMD EPYC).", "r²SCAN+rVV10 single point on a slab in our DFT code, with a search for lower electronic states, 2 runs (96 to 111 atoms): 245 to 276 s each on 16 vCPUs (AMD EPYC).", "optB88-vdW single point on a slab in our DFT code, with a search for lower electronic states, 2 runs (96 to 111 atoms): 70 to 81 s each on 16 vCPUs (AMD EPYC).", "RPBE single point on a slab in our DFT code, with a search for lower electronic states, 2 runs (96 to 111 atoms): 52 to 74 s each on 16 vCPUs (AMD EPYC).", "searches for saddles and their ends with a learned potential, and not DFT (111 atoms): 19 s on one shared H100.", "rev-vdW-DF2 force constants of an adsorbate by finite differences in our DFT code, 3 runs (111 atoms): 767 to 900 s each on 16 vCPUs (AMD EPYC)."]}